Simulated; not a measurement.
{"formula": "C3H4F3NO", "space_group": "P2_1/c", "property": "band gap", "method": {"name": "HSE06, without phonons or spin–orbit coupling, but for the values that name the coupling", "program": "dft", "known_error": "In our tests on crystals of molecules or rare-gas atoms, HSE06's gap was 2 to 4.6 eV narrower than our G₀W₀'s and 3.8 narrower than one measured band gap, though 0.3 above one edge of absorption."}, "structure": {"cell": {"a": 4.681, "b": 16.463, "c": 6.492, "beta": 109.58}, "sites": [["C", "4e", 0.0432, 0.2449, 0.0433], ["C", "4e", 0.2747, 0.6244, 0.524], ["C", "4e", 0.2818, 0.5733, 0.7189], ["H", "4e", 0.0446, 0.1902, 0.505], ["H", "4e", 0.0942, 0.6015, 0.3813], ["H", "4e", 0.4007, 0.7418, 0.6586], ["H", "4e", 0.4921, 0.6178, 0.4986], ["O", "4e", 0.2666, 0.2102, 0.171], ["N", "4e", 0.221, 0.7085, 0.5594], ["F", "4e", 0.0106, 0.5713, 0.7504], ["F", "4e", 0.3569, 0.004, 0.1935], ["F", "4e", 0.5161, 0.1015, 0.5945]], "relaxed_in": "r²SCAN+rVV10", "starting_structure": "a measured one from the Crystallography Open Database"}, "values": {"band_gap_eV": 6.74, "gap_type": "direct", "valence_top_at": "Γ", "conduction_bottom_at": "Γ", "least_direct_gap_eV": 6.74, "band_gap_with_spin_orbit_eV": 6.74}, "ground_state": {"method": "r²SCAN+rVV10", "program": "dft", "energy_above_hull_meV_per_atom": 203, "band_gap_eV": 5.49, "magnetic_order": "none"}, "notes_on_the_results": {"notes": ["Spin–orbit coupling doesn't change the gap in r²SCAN on this structure, and so is taken not to change HSE06's.", "The remaining notes are on the crystal's structure and ground state.", "Its volume ends 7% smaller than in the measured structure from which it began. The calculation leaves out thermal and zero-point expansion."]}, "run_times": {"this_property": ["HSE06 single point with band energies (48 atoms, 12 k-points, bands at 7 k-points): 22 s on 16 vCPUs (AMD EPYC).", "r²SCAN single point (48 atoms, 20 k-points): 13 s on 4 vCPUs (AMD EPYC).", "r²SCAN single point (48 atoms, 96 k-points): 15 s on 16 vCPUs (AMD EPYC).", "r²SCAN single point with band energies, 2 runs (48 atoms, 20 k-points): 11 s (bands at 20 k-points) and 15 s (bands at 72 k-points) on 16 vCPUs.", "r²SCAN+SOC single point with band energies (48 atoms, 20 k-points, with a search for the band edges over many further k-points): 20 s on 16 vCPUs (AMD EPYC).", "Together these used 23 vCPU-minutes.", "Of these, the runs added for a study of the band edges with spin–orbit coupling (methods run: r²SCAN, r²SCAN+SOC) used 17 vCPU-minutes.", "A calculation may also rest on runs that weren't added for it."]}}